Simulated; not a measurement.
{"formula": "CaNi2Zn9", "space_group": "P6/mmm", "property": "optical response and colour of a metal", "method": {"name": "r²SCAN", "program": "dft", "known_error": "In our tests on 21 metals, its reflectance near 633 nm missed the measured one by 4 percentage points in the median, but by 19 to 28 in copper, TiN and AuAl₂, and in an earlier test by 38 in VN."}, "notes": ["The spectrum is that of independent particles, without local fields or spin–orbit coupling. The free electrons' damping isn't calculated, but taken as 0.1 eV. The transitions between bands are smeared by 0.1 eV, and their lifetimes, which would smooth peaks and dips, are left out.", "A reflectance is a flat surface's at normal incidence, and the colour is that of its mirror reflection in daylight. They and ε are means over polarisations. The film is free-standing and has that mean ε, and the sunlight is AM1.5G. The sphere is far smaller than the wavelength, and a value for a range is a mean over photon energy. The dip is the lowest clear local minimum from 390 to 750 nm, and its place is only rough.", "The lowest plasmon is taken as the first energy at which ε₁ rises through zero with an ε₂ under 2, or under 5 if that zero is sharp. The strongest peak of energy loss can lie far higher. Over 8 eV ε₁ often grazes zero, so the plasmon can be many eV wide, and another zero could have counted. Its energy hasn't been tested against measurement."], "structure": {"cell": {"a": 8.275, "c": 3.042}, "sites": [["Ca", "1a", 0, 0, 0], ["Ni", "2c", "1/3", "2/3", 0], ["Zn", "3f", 0.5, 0, 0], ["Zn", "6m", 0.1928, 0.3856, 0.5]], "relaxed_in": "r²SCAN", "starting_structure": "a calculated one from the Alexandria database"}, "values": {"unscreened_plasma_energy_of_free_electrons_eV": 5.21, "least_unscreened_plasma_energy_over_polarisations_eV": 5.12, "polarisation_of_plasmon_and_onset": "none, as they are those of the mean ε", "lowest_plasmon_eV": 12.22, "interband_onset_eV": null, "reflectance_percent": {"450 nm": 60, "550 nm": 62, "633 nm": 56, "650 nm": 56}, "permittivity_at_633_nm": {"ε1": -0.56, "ε2": 21}, "dip_in_reflectance": {"wavelength_nm": 650, "reflectance_percent": 56}, "interband_ε2": {"0.5 eV": 69, "0.75 eV": 53, "1 eV": 41, "1.25 eV": 37, "1.5 eV": 27, "2 eV": 22, "3 eV": 15, "5 eV": 5.7}, "plasmonic_quality_−ε1/ε2_at_633_nm": 0.03, "colour_CIELAB": {"L*": 83, "a*": -4, "b*": -1, "C*": 4}, "sunlight_absorbed_by_an_opaque_piece_percent": 33, "daylight_through_a_10_nm_film_percent": 17, "width_of_hyperbolic_range_eV": 0.0, "absorption_of_a_small_sphere_in_water_um2_per_um3": {"400 to 700 nm": 13, "700 to 1350 nm": 4.4}, "mean_interband_ε2_from_800_to_2500_nm": 44}, "ground_state": {"method": "r²SCAN", "program": "dft", "energy_above_hull_meV_per_atom": 129, "magnetic_order": "none"}, "notes_on_the_results": {"notes": ["The free electrons' plasma energy is 5.21 eV (5.1 across c and 5.4 along c). With the transitions between bands, the lowest plasmon lies at 12.22 eV, where the mean ε₁ rises through zero and ε₂, with the free electrons' part, is 0.88.", "Up to 8 eV, the mean ε₂ of the transitions between bands has a local peak of 25 at 2.2 eV. It is already over 1 at 0.3 eV, the lowest energy that is looked at, so no onset is given. A clear window, in which it stays under 1 just above the plasmon, is looked for only where the plasmon lies under 5 eV.", "At 633 nm, by axis, ε is −4.8 + 19i across c and 7.9 + 24i along c. Depending on the polarisation, it reflects 58% across c and 53% along c, a contrast of 6 points by the unrounded values.", "The absorption of a small sphere of it in water has no strong, clear peak between 0.5 and 5 eV, but rises to 92 μm² per μm³ by 5 eV. The sphere's plasmon needs ε₁ near −3.5 and a small ε₂.", "From 1.79 eV to 2.16 eV, ε₁ is negative for one polarisation and positive for another. But to count as hyperbolic it has to be larger in size than ε₂ in both, and no such range is 0.05 eV wide. Within that stretch it comes nearest at 1.90 eV, where ε is −6.3 + 19i across c and 6.7 + 20i along c.", "The remaining notes are on the crystal's structure and ground state.", "Another structure of this formula, one from Alexandria in space group I4_1/amd, lies 107 meV per atom below the crystal."]}, "run_times": {"this_property": ["r²SCAN single point with independent-particle optics (12 atoms, 378 k-points, 151 bands, k·p interpolation between the k-points): 2.0 min on 4 vCPUs (Intel Xeon)."]}}